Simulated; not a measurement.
{"formula": "Zn2SiO5", "space_group": "Imm2", "property": "Bader charges", "method": {"name": "r²SCAN, with Bader's analysis of the density", "program": "our DFT code", "known_error": "In our tests on over 100 crystals, our DFT code's and VASP's mean charges of an element differed by 0.01 e in the median, and by about 0.3 e at most, in perchlorates, where our DFT code's match a calculation with all the electrons."}, "notes": ["Sites are numbered by element in the order of the structure's list, and are given only where an element's atoms differ by 0.05 e or more.", "A Bader charge is not an oxidation state: in a salt it's usually smaller, and in an alloy it also counts how the atoms share the space.", "Our own script averages the atoms' charges, and gives any maximum of the density on a bond between two like atoms of a non-metal or metalloid to those atoms.", "The remaining notes are on the crystal's structure and ground state.", "The gap in r²SCAN is typically 20 to 30% too narrow, by our tests."], "values": {"mean_charges_e": {"Zn": 1.37, "Si": 3.32, "O": -1.21}, "charges_of_unlike_sites_e": {"O1": -1.69, "O2": -0.07, "O3": -0.66, "O4": -1.52, "O5": -1.51}, "mean_basin_volumes_Å3": {"Zn": 11.1, "Si": 2.8, "O": 15.5}}, "structure": {"cell": {"a": 7.685, "b": 11.145, "c": 5.067}, "sites": [["Zn", "8e", 0.2239, 0.1546, 0], ["Si", "4d", 0, 0.1375, 0.4896], ["O", "2a", 0, 0, 0.379], ["O", "2b", 0, 0.5, 0.3185], ["O", "4c", 0.3478, 0, 0.9862], ["O", "4d", 0, 0.1441, 0.8091], ["O", "8e", 0.1731, 0.1994, 0.3671]], "relaxed_in": "r²SCAN", "starting_structure": "a calculated one from the Alexandria database"}, "ground_state": {"method": "r²SCAN", "program": "our DFT code", "energy_above_hull_meV_per_atom": 116, "magnetic_order": "none"}, "notes_on_the_results": {"notes": ["The basins leave out 5% of the cell, where the density is under 0.001 electrons per bohr³."]}, "run_times": {"this_property": ["Our DFT code, r²SCAN single point with Bader charges (16 atoms, 192 k-points): 32 s on 4 vCPUs (AMD EPYC)."]}}